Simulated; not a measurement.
{"formula": "Sr2BiRuO6", "space_group": "P2_1/c", "property": "lattice thermal conductivity", "of": {"temperature_K": 300}, "method": {"name": "the phonons' Boltzmann equation with three-phonon, four-phonon and isotope scattering but none by spins, and wave-like tunnelling between branches, on forces from r²SCAN", "program": "The DFT code, phono3py 4.13 and FourPhonon 1.3, with our own scripts for the force constants", "known_error": "In our test of r²SCAN near 300 K on 7 crystals with such strongly damped phonons, it was typically a factor of 1.4 from the measured value, and mostly too low. None of those was a metal or a magnet, or held hydrogen."}, "notes": ["The crystal is taken as perfectly ordered, and any mixing of its elements on one kind of site, as in a solid solution, would usually lower the conductivity, and greatly if their masses differ widely.", "The conductivity is a mean over directions, for the perfect lattice as it is at 0 K, whether or not that survives to this temperature.", "The force constants were fitted to the forces in 70 randomly displaced supercells, with Born charges found by perturbation theory with PBEsol+U, on the crystal as relaxed in that, with a U of 3.5 eV on Ru.", "The forces are those of the antiferromagnetic state that was calculated, at 0 K. Heat that the spins carry is left out, and so is their scattering of phonons. That scattering would lower the lattice's part, above all where the spins are disordered. In our test at 300 K, MnF₂, MnO and MnTe, and NiO and Fe₂O₃ with a U, came out at 0.7 to 1.4 times their measured conductivities, but Cr₂O₃ at 3.4 times.", "The strongest bonds set the cubic forces' share, which says little of a loosely held atom.", "The carriers' medians are weighted by the heat that each mode carries, and that of the free path needn't be the product of the other two. These medians follow whichever modes still carry the heat, so more scattering can raise them.", "Branches are counted from the lowest at each wavevector.", "The phonons' mesh has 315 wavevectors, and a listed mode's share of the heat is that of all its equivalent wavevectors together. The modes nearest Γ also stand for the longer waves that the mesh misses, so their shares, and those of the lowest frequencies, depend on the mesh. The four-phonon rates are sampled at random, so the lifetime and share of a mode that is scattered mostly that way can be far off.", "Tunnelling between branches is in the conductivity, and is left out of the shares of the heat and of the medians.", "The heat capacity and the diffusivity too are the vibrations' alone.", "Wavevectors q are in the reciprocal axes of the conventional cell.", "The vibrations are calculated without spin–orbit coupling, which can shift them with such heavy atoms.", "The remaining notes are on the crystal's structure and ground state.", "With spin–orbit coupling a gap in r²SCAN is usually too narrow, so it needn't be nearer the real one than the gap without.", "The magnetic orders were compared without spin–orbit coupling, which is strong on Ru, and can change which is lowest.", "r²SCAN can choose the wrong magnetic order, or give one to a crystal that really has none."], "caution": "Some of these results are doubtful; see the notes after them.", "structure": {"cell": {"a": 5.797, "b": 5.945, "c": 10.06, "beta": 124.72}, "sites": [["Sr", "4e", 0.2617, 0.0471, 0.7498], ["Bi", "2a", 0, 0, 0], ["Ru", "2d", 0.5, 0, 0.5], ["O", "4e", 0.1831, 0.0313, 0.272], ["O", "4e", 0.2699, 0.6868, 0.0436], ["O", "4e", 0.369, 0.2277, 0.051]], "relaxed_in": "r²SCAN", "starting_structure": "a calculated one from the Alexandria database"}, "values": {"conductivity_W_per_m_K": 1.4, "conductivity_by_axis_W_per_m_K": {"a": 1.4, "b": 1.4, "c": 1.4}, "principal_conductivities_W_per_m_K": [1.4, 1.4, 1.4], "isotopically_pure_conductivity_W_per_m_K": 1.4, "conductivity_in_100_nm_grains_W_per_m_K": 1.3, "frequency_below_which_heat_is_carried_in_100_nm_grains_cm-1": {"50%": 75, "90%": 413}, "percent_of_heat_by_the_lowest_three_branches_in_100_nm_grains": 42, "lattice_thermal_diffusivity_mm2_per_s": 0.57, "isochoric_heat_capacity_MJ_per_m3_K": 2.47, "heat_carriers": {"median_free_path_nm": 2.1, "median_speed_km_per_s": 1.9, "median_lifetime_ps": 1.4, "percent_of_heat_capacity_that_carries_half_the_heat": 2.4}, "frequency_below_which_heat_is_carried_cm-1": {"50%": 63, "90%": 405}, "percent_of_heat_by_frequency_cm-1": {"0 to 50": 43, "50 to 100": 22, "100 to 150": 12, "150 to 200": 5, "200 to 250": 1, "250 to 300": 2, "300 to 350": 2, "350 to 400": 3, "400 to 450": 5, "450 to 500": 4, "over 500": 2}, "percent_of_heat_by_branch": {"1": 18, "2": 16, "3": 12, "4": 3, "5": 4, "6": 4, "7 to 60": 41}, "modes_that_carry_the_most_heat": [{"branch": 1, "at": "q = (0, 1/7, 0)", "equivalent_wavevectors": 2, "frequency_cm-1": 23, "speed_km_per_s": 2.7, "lifetime_ps": 17, "percent_of_heat": 3.0}, {"branch": 3, "at": "q = (0, 0, 1/5)", "equivalent_wavevectors": 2, "frequency_cm-1": 45, "speed_km_per_s": 5.3, "lifetime_ps": 5.2, "percent_of_heat": 2.9}, {"branch": 3, "at": "q = (1/9, 0, 0)", "equivalent_wavevectors": 2, "frequency_cm-1": 40, "speed_km_per_s": 5.0, "lifetime_ps": 5.9, "percent_of_heat": 2.9}, {"branch": 3, "at": "q = (0, 1/7, 0)", "equivalent_wavevectors": 2, "frequency_cm-1": 42, "speed_km_per_s": 5.0, "lifetime_ps": 4.3, "percent_of_heat": 2.5}, {"branch": 4, "at": "q = (0, 1/7, 1/5)", "equivalent_wavevectors": 4, "frequency_cm-1": 61, "speed_km_per_s": 4.9, "lifetime_ps": 2.4, "percent_of_heat": 2.1}, {"branch": 3, "at": "q = (1/9, 0, −1/5)", "equivalent_wavevectors": 2, "frequency_cm-1": 39, "speed_km_per_s": 5.2, "lifetime_ps": 3.8, "percent_of_heat": 1.9}, {"branch": 2, "at": "q = (0, 1/7, 0)", "equivalent_wavevectors": 2, "frequency_cm-1": 25, "speed_km_per_s": 2.8, "lifetime_ps": 9.1, "percent_of_heat": 1.7}, {"branch": 2, "at": "q = (0, 0, 1/5)", "equivalent_wavevectors": 2, "frequency_cm-1": 23, "speed_km_per_s": 2.7, "lifetime_ps": 12, "percent_of_heat": 1.7}], "heat_capacity_weighted_anharmonic_linewidth_percent_of_frequency": 6.5, "cubic_forces_at_classical_thermal_displacements_percent_of_harmonic": 18, "four_phonon_percent_of_heat_carrying_phonons_scattering": 18, "tunnelling_percent_of_conductivity": 42}, "ground_state": {"method": "r²SCAN", "program": "dft", "energy_above_hull_meV_per_atom": 23, "magnetic_order": "antiferromagnetic"}, "notes_on_the_results": {"notes": ["The direction of the lowest principal value lies 24° from a.", "The conductivity would be 15% higher without four-phonon scattering, and unchanged in the relaxation-time approximation.", "Our own correction for the longest sound waves, which phono3py's mesh samples poorly, gives 8% of the conductivity.", "The grains' walls are taken to scatter every phonon. The conductivity in grains includes 0.60 W/(m K) of tunnelling, which was calculated again with the walls' scattering added to the modes' widths.", "Tunnelling isn't calculated again for the mean values without four-phonon scattering and with one isotope of each element, but is held at 0.60 W/(m K).", "By the fitted force constants, the lowest optical mode at Γ is 49 cm⁻¹, moving the atoms mostly along a, with 45% of its kinetic energy on Bi, 26% on Sr and 21% on O; and the lowest mode of the waves that double the cell, at q = (1/2, 0, 0), is 31 cm⁻¹, with 42% of its kinetic energy on Bi, 37% on Sr and 21% on O. Under 40 cm⁻¹ the fit can be off by tens of cm⁻¹, and can hide a weak instability. A mode can be low because its atoms are heavy, so these shares needn't show which atom is held most loosely.", "At 300 K its phonons are strongly damped. Heat then also shifts their frequencies, which is left out, and can change the value by a third or more.", "A separate calculation of its harmonic spectrum, by frozen waves, found no imaginary mode at its own wavevectors.", "The remaining notes are on the crystal's structure and ground state.", "Without a U, the gap in r²SCAN of a compound with moments on an open d shell can be several times too narrow."]}, "run_times": {"this_property": ["Drawing of randomly displaced supercells: 2 s on 4 vCPUs (AMD EPYC).", "r²SCAN single point, 74 runs (spin-polarised): from 13 s (60 atoms, 2×2×2 k-mesh) to 85 s (100 atoms, 2×2×2 k-mesh) on 16 vCPUs, summing to 45 min.", "PBEsol+U single point (20 atoms, 36 k-points, spin-polarised): 47 s on 4 vCPUs (AMD EPYC).", "PBEsol+U single point, 2 runs (20 atoms, spin-polarised): 28 s (192 k-points) and 44 s (150 k-points) on 16 vCPUs.", "PBEsol+U relaxation (20 atoms, 72 k-points, spin-polarised, 5 steps): 20 s on 16 vCPUs (AMD EPYC).", "PBEsol+U single point with band energies, 2 runs (20 atoms, 150 k-points, spin-polarised): 39 s (bands at 75 k-points) and 41 s (bands at 262 k-points) on 16 vCPUs (AMD EPYC).", "PBEsol+U DFPT permittivity and Born charges with their ground state (20 atoms, 150 k-points, 384-point k-mesh for the density and further k-points of its own for the field's response, spin-polarised): 10 min on 32 vCPUs (Intel Xeon).", "phono3py and FourPhonon, phonon Boltzmann transport with three-phonon scattering and randomly sampled four-phonon processes, after a fit of force constants to given forces (20 atoms, 315 three-phonon q-points): 6.6 min on 16 vCPUs (AMD EPYC).", "Together these used 20 vCPU-hours."]}}